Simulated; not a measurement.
{"film": "amorphous In–Ga–Zn oxide (In:Ga:Zn = 3:2:1)", "defect": "one H in an oxygen vacancy", "method": "Plane-wave PAW DFT in VASP 6.6.1, with the potentials In_d, Ga_d_GW, Zn, O and H, at 450 eV, in a periodic amorphous cell of about 72 metal atoms, made self-consistent at the one k-point (¼, ¼, ¼). Each run begins with a rough one in PBEsol, which in a charged cell gives a BRMIX warning, as it starts from neutral atoms. Every run is a single point at a structure that r²SCAN relaxed in our DFT code, in a cell that a learned potential had quenched. A defect's structure is a minimum from a search about one site. It needn't be the lowest there, nor its charge the stable one. The cell has one defect for about 100 O, and a uniform background cancels any charge. Its O are matched to the perfect film's by the least movement, which also names any vacant site, and a distance from the defect is from the nearest of that site and its H. r²SCAN and LAK are meta-GGAs, and HSE06 is a screened hybrid. A hyperfine coupling, as ESR or ENDOR sees it, is between the cell's one unpaired electron and a nucleus, with the atoms at rest, scalar relativity and no spin–orbit coupling. It has an isotropic (Fermi contact) part and a dipolar one, and its principal values include both. The core's polarisation is included for O, and left out for the metals. The nuclear g-factors are 5.586 for ¹H, −0.758 for ¹⁷O, 1.231 for ¹¹⁵In, 1.344 for ⁶⁹Ga and 0.350 for ⁶⁷Zn, from PySCF's table. An atom's spin is that within its own sphere, so the atoms' spins add up to less than one, and H's small sphere holds only about 37% of a neutral H atom's. The spread is the share of the atoms over which the spin lies, by the participation ratio of their spins' sizes. The pattern's standard deviation is that in field of all the ESR lines together, resolved splittings included, from the couplings of all the cell's In, Ga and H, taken as those isotopes, over all directions, at a g of 2 and in a much greater field. It isn't one line's width, and where one nucleus gives most of it, ESR may see separate lines. In, Ga and Zn count as bonded to O within 2.65, 2.35 and 2.5 Å, and to H within 2.45, 2.2 and 2.25, and H to O within 1.3.", "film's_making": "The film is modelled by 8 cubic, periodic and stoichiometric cells of 174 atoms, with no surface and no hydrogen of their own. A learned potential cooled each from a melt, at 10 K/ps from 1,900 to 700 K, at no pressure. r²SCAN relaxed the cells to zero pressure, though a cube keeps a shear stress of about 1 GPa, and aged them: it put a vacancy (neutral, and +2) or a proton at each O, or a hydride beside each metal atom, relaxed, undid that and relaxed again, and kept any form that was over 0.04 eV lower with no O–O or metal–metal bond. A wider search can still find lower ones. A sputtered or ALD film isn't made so, and its structure may differ.", "known_errors": "Such a form is almost never the stable one, and many sites have none. Of about 2,100, 99% lay over the mean of the two neighbouring charges in HSE06, and a neutral H atom by 1.7 to 3.2 eV. In eight small radicals in r²SCAN, each element's largest principal values were on average within 3% of those of PySCF with all electrons. In another, whose spin lies in a p orbital of O, r²SCAN's isotropic part there was 50% too large, and HSE06's 4%. At a Zn with spin in its d shell, the core's term that is left out can exceed the isotropic coupling. In six defects' cells in r²SCAN, four k-points moved the largest isotropic coupling by at most 3%, though in three the gap closed, so a larger cell, which wasn't tried, might not hold the electron so. LAK's and HSE06's values are at r²SCAN's structure, and would differ at their own. No second code has repeated a film.", "lab_check": "Against the largest principal values at ten nuclei, of interstitial Zn in ZnSe, H in CaF₂, muonium in MgO and the radicals ZnH, GaO and InO, HSE06's median miss was 5%, with eight within 30%, which passes our bars of 15% and three quarters. r²SCAN's was 5%, and LAK's 6%. But the only Ga and In among them, in GaO and InO, were 46 and 68% too small in HSE06, 30 and 44% in r²SCAN, and 10 and 12% in LAK. We found no measured coupling of a vacancy, or in a film.", "series": "Hyperfine couplings: single H atoms in oxygen vacancies in amorphous In–Ga–Zn oxide (In:Ga:Zn = 3:2:1)", "cell": {"name": "cell 7, site 76", "atoms_with_no_defect": "In36 Ga24 Zn12 O102", "side_Å": 13.07, "film's_density_g/cm³": 6.15}, "charge": "0", "hydrogen_is": "H on metal", "metals_about_the_vacant_site_in_the_perfect_film": "In3", "atoms_within_4_Å_of_the_defect_or_described_below,_by_their_numbers_in_this_cell,_xyz_in_Å": "the vacant site: 0.75 -0.30 -0.61; H 173: 0.00 0.00 0.00; In 14: -0.40 -0.45 -2.24; In 27: -1.04 0.19 1.72; In 34: 0.28 2.10 -0.43; In 31: 2.59 -1.69 -0.79; O 88: -1.65 1.58 -1.08; O 81: 2.66 -0.71 1.05; O 123: -0.28 2.21 1.72; O 83: 0.38 1.61 -2.72; O 93: 2.34 2.17 -0.47; O 112: 0.62 -0.08 2.98; O 97: -1.97 -1.66 1.70; O 147: -1.88 -1.86 -1.64; O 132: -0.06 -3.39 -0.35; Ga 45: 1.84 -1.36 2.55; O 133: -3.05 0.83 1.37; In 25: 3.63 1.14 0.76; O 98: 0.09 -2.03 -3.62; O 106: 4.39 -0.10 -0.88; O 171: 3.28 -1.88 -2.74; In 11: -2.21 -3.06 0.16; In 9: 2.08 2.24 -3.73", "about_this_form": ["In r²SCAN this form's highest filled level lies over the conduction edge or within 0.3 eV of it, so in a larger cell the band may take its electrons."], "electrons": "one more than O²⁻, OH⁻, H⁻ and H₂ need", "spin's_spread": {"r²SCAN": 0.06, "LAK": 0.055, "HSE06": 0.049}, "atom_with_the_most_spin_in_its_sphere": {"r²SCAN": "In 31", "LAK": "In 31", "HSE06": "In 31"}, "nuclei,_which_are_any_H_and_the_atoms_with_the_most_spin_or_contact_density": [{"nucleus": "¹H of atom 173", "neighbours_(and_how_many_O_each_metal_has)": "In at 2.02 Å (5 O), In at 2.16 Å (5 O), In at 2.32 Å (4 O); nearest O at 2.53 and 2.81 Å", "spin_in_s,_p_and_d": {"r²SCAN": "0.026 0.001 0.000", "LAK": "0.023 0.001 0.000", "HSE06": "0.022 0.001 0.000"}, "isotropic_coupling_MHz": {"r²SCAN": 102, "LAK": 92, "HSE06": 85}, "principal_values_MHz": {"r²SCAN": [98, 98, 110], "LAK": [87, 88, 101], "HSE06": [80, 81, 94]}}, {"nucleus": "¹¹⁵In of atom 31", "neighbours": "O at 2.07, 2.09, 2.12 and 2.40 Å; nearest metal Ga at 2.92 Å", "from_the_defect_Å": 2.31, "in_the_perfect_film": "O at 2.08, 2.10, 2.13, 2.14 and 2.37 Å; nearest metal Ga at 2.93 Å", "moved_from_there_Å": 0.24, "spin_in_s,_p_and_d": {"r²SCAN": "0.081 0.053 0.009", "LAK": "0.086 0.061 0.007", "HSE06": "0.092 0.054 0.011"}, "isotropic_coupling_MHz": {"r²SCAN": 2539, "LAK": 2589, "HSE06": 2631}, "principal_values_MHz": {"r²SCAN": [2480, 2484, 2654], "LAK": [2522, 2525, 2720], "HSE06": [2567, 2570, 2756]}}, {"nucleus": "¹¹⁵In of atom 14", "neighbours": "O at 2.13, 2.16, 2.16 and 2.26 Å; H at 2.32 Å; nearest metal In at 3.20 Å", "from_the_defect_Å": 2.0, "in_the_perfect_film": "O at 2.08, 2.13, 2.14, 2.15, 2.39 and 2.40 Å; nearest metal In at 3.10 Å", "moved_from_there_Å": 0.12, "spin_in_s,_p_and_d": {"r²SCAN": "0.053 0.028 0.004", "LAK": "0.054 0.031 0.004", "HSE06": "0.060 0.030 0.005"}, "isotropic_coupling_MHz": {"r²SCAN": 1641, "LAK": 1541, "HSE06": 1704}, "principal_values_MHz": {"r²SCAN": [1605, 1610, 1708], "LAK": [1500, 1506, 1616], "HSE06": [1664, 1669, 1778]}}, {"nucleus": "¹⁷O of atom 171", "neighbours_(and_how_many_O_each_metal_has)": "Ga at 1.85 Å (4 O), Zn at 1.96 Å (4 O), In at 2.07 Å (4 O)", "from_the_defect_Å": 3.66, "in_the_perfect_film": "Ga at 1.85 Å (4 O), Zn at 1.97 Å (4 O), In at 2.08 Å (5 O)", "moved_from_there_Å": 0.23, "spin_in_s,_p_and_d": {"r²SCAN": "0.007 0.061 0.000", "LAK": "0.008 0.067 0.000", "HSE06": "0.008 0.061 0.000"}, "isotropic_coupling_MHz": {"r²SCAN": -66.6, "LAK": -69.2, "HSE06": -67.1}, "principal_values_MHz": {"r²SCAN": [-54.4, -54.7, -90.6], "LAK": [-56.7, -57.3, -93.5], "HSE06": [-54.5, -54.6, -92.1]}}, {"nucleus": "¹⁷O of atom 81", "neighbours_(and_how_many_O_each_metal_has)": "Ga at 1.83 Å (4 O), In at 2.09 Å (4 O), In at 2.12 Å (5 O)", "from_the_defect_Å": 2.57, "in_the_perfect_film": "Ga at 1.82 Å (4 O), In at 2.10 Å (5 O), In at 2.10 Å (5 O)", "moved_from_there_Å": 0.36, "spin_in_s,_p_and_d": {"r²SCAN": "0.005 0.032 0.000", "LAK": "0.005 0.035 0.000", "HSE06": "0.005 0.033 0.000"}, "isotropic_coupling_MHz": {"r²SCAN": -42.1, "LAK": -43.4, "HSE06": -43.8}, "principal_values_MHz": {"r²SCAN": [-35.6, -35.8, -54.9], "LAK": [-36.7, -37.0, -56.4], "HSE06": [-36.9, -37.2, -57.3]}}, {"nucleus": "¹¹⁵In of atom 27", "neighbours": "O at 2.08, 2.09, 2.14, 2.15 and 2.46 Å; H at 2.02 Å; nearest metal In at 3.16 Å", "from_the_defect_Å": 2.02, "in_the_perfect_film": "O at 2.06, 2.09, 2.11, 2.14 and 2.32 Å; nearest metal In at 3.26 Å", "moved_from_there_Å": 0.13, "spin_in_s,_p_and_d": {"r²SCAN": "0.008 0.015 0.005", "LAK": "0.007 0.016 0.005", "HSE06": "0.009 0.015 0.005"}, "isotropic_coupling_MHz": {"r²SCAN": 222, "LAK": 216, "HSE06": 245}, "principal_values_MHz": {"r²SCAN": [203, 205, 259], "LAK": [197, 198, 253], "HSE06": [226, 227, 282]}}, {"nucleus": "¹¹⁵In of atom 9", "neighbours": "O at 2.04, 2.07, 2.07 and 2.08 Å; nearest metal Ga at 3.34 Å", "from_the_defect_Å": 4.24, "in_the_perfect_film": "O at 2.04, 2.05, 2.07 and 2.08 Å; nearest metal Ga at 3.31 Å", "moved_from_there_Å": 0.07, "spin_in_s,_p_and_d": {"r²SCAN": "0.003 0.000 0.000", "LAK": "0.002 0.000 0.000", "HSE06": "0.002 0.000 0.000"}, "isotropic_coupling_MHz": {"r²SCAN": 84.5, "LAK": 58.0, "HSE06": 65.9}, "principal_values_MHz": {"r²SCAN": [84.0, 84.3, 85.2], "LAK": [57.6, 57.7, 58.7], "HSE06": [65.4, 65.7, 66.8]}}], "ESR_pattern's_standard_deviation_mT": {"whole": {"r²SCAN": 311.7, "LAK": 310.4, "HSE06": 323.1}, "without_the_nucleus_that_adds_most": {"r²SCAN": 170.9, "LAK": 160.2, "HSE06": 177.2}}, "run_times": ["r²SCAN single point with spin, and hyperfine couplings, in VASP (174 atoms): 1,969 s on 16 vCPUs (Intel Xeon).", "LAK single point with spin, and hyperfine couplings, in VASP (174 atoms): 3,225 s on 16 vCPUs (AMD EPYC).", "HSE06 single point with spin, and hyperfine couplings, in VASP (174 atoms): 3,606 s on 32 vCPUs (Intel Xeon)."]}